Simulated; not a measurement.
{"formula": "SrBi2Nb2O9", "space_group": "Cmc2_1", "property": "point defect", "of": {"defect": "La on Sr's site"}, "method": {"name": "HSE06 supercell at one k-point, with the atoms held where r²SCAN left them after a search in PBEsol, and corrected for its size", "program": "VASP 6.6.1, with our DFT code for the band gap and the permittivities, and pydefect 0.10.1 for the correction"}, "notes": ["Charges from +1 to −1 were calculated, in a supercell of 112 atoms whose images lie 11.2 Å apart. There, at one mean-value k-point, away from Γ, VASP relaxed ten defect structures with PBEsol, and then, with r²SCAN, the best at each charge that the defect held. A relaxation stops, often at its first step in the second functional, once it is predicted to gain under 4 meV more in the first or 8 meV in the second, and that gain is counted. One that runs out of steps may have up to 50 meV left. The size correction (after Kumagai and Oba) uses a static permittivity of 49 to 185 by axis.", "VASP then ran HSE06 on three of the defect's structures and on the perfect cell, with the atoms held. Those are the states that were stable in r²SCAN or might become so, with any other spin that lay lowest in PBEsol but that neither of the two could hold, and the hybrid hasn't tested any other charge. The valence-band top is the perfect cell's highest level, moved by r²SCAN's step from its k-point to the true top, and the gap of 3.6 eV is HSE06's by our DFT code. These values leave out spin–orbit coupling, which widens the ground state's gap by 0.02 eV.", "Only the nearest neighbours are listed, so longer bonds may be left out.", "In such a compound of Bi and Nb, HSE06's gap may be too wide as well as too narrow, and the levels' depths err with it."], "caution": "Some of these results are doubtful; see the notes after them.", "structure": {"cell": {"a": 24.981, "b": 5.573, "c": 5.591}, "sites": [["Sr", "4a", 0, 0.25, 0], ["Bi", "8b", 0.1998, 0.2188, 0.078], ["Nb", "8b", 0.0835, 0.2504, 0.4966], ["O", "4a", 0, 0.297, 0.4636], ["O", "8b", 0.0675, 0.0188, 0.7378], ["O", "8b", 0.0847, 0.4754, 0.1987], ["O", "8b", 0.1567, 0.1833, 0.4613], ["O", "8b", 0.2501, 0.479, 0.2829]], "relaxed_in": "r²SCAN", "starting_structure": "a calculated one from the Materials Project"}, "values": {"host_band_gap_eV": 3.64, "stable_charges": [1, 0], "further_charges_may_be_stable": true, "transition_levels": [{"charges": "+1/0", "above_valence_band_eV": 3.17, "below_conduction_band_eV": 0.47}]}, "ground_state": {"method": "r²SCAN", "program": "our DFT code", "energy_above_hull_meV_per_atom": 0, "magnetic_order": "none"}, "notes_on_the_results": {"notes": ["As the Fermi level rises through the gap, the defect's charge goes from +1 to 0. (+1/0) lies 3.17 eV above the valence-band top and 0.47 eV below the conduction-band bottom. No negative state was found to be stable in the gap (but no starting structure put a second electron into the first one's distortion).", "Counting from the valence-band top, the study from r²SCAN's energies, in the same gap, has (+1/0) at 3.38 eV. That study's energy at a charge of 0 isn't plain r²SCAN's, whose self-interaction tends to spread a carrier. The trapped electron's energy is taken from its orbital, as calculated in the same structure without that carrier. Not all of that study's levels are settled.", "At a charge of +1, it has 10 O at 2.42 to 3.07 Å, where Sr had 10 O at 2.53 to 3.05 Å. At a charge of 0, with one unpaired electron and 84% of the atoms' spin on eight Nb, it has 10 O at 2.41 to 3.08 Å, where Sr had 10 O at 2.53 to 3.05 Å.", "Where La has a partly filled d or f shell, its levels are less sure, since its structures and spins come from semilocal functionals, and a hybrid too can misplace such a shell. At a charge of −1 the extra electrons spread widely from each of the search's usual starting structures that settled in PBEsol, whose conduction band lies too low. So four distorted starting structures were relaxed again at a k-point where that band lies 0.33 eV higher. None gave a settled structure with those electrons localised in the gap. A DX centre isn't ruled out.", "The remaining notes are on the crystal's structure and ground state.", "Without spin–orbit coupling, a wide gap in r²SCAN of an oxide of Bi is typically within about 10% of the measured edge of absorption."], "on_the_method": {"known_error": "Twenty donors' levels were 0.13 eV from measured ones on average, but the eight deeper than 0.1 eV were 0.3 off and the worst 1.2."}}, "run_times": {"this_property": ["Our DFT code, r²SCAN single point (28 atoms, 36 k-points): 16 s on 4 vCPUs (Intel Xeon 6975P-C).", "Our DFT code, HSE06 single point (28 atoms, 36 k-points): 2.2 min on 16 vCPUs (AMD EPYC).", "Our DFT code, HSE06 single point with band energies (28 atoms, 36 k-points, bands at 1 k-point): 3.3 min on 16 vCPUs (AMD EPYC).", "Our DFT code, r²SCAN single point with band energies (28 atoms, 72 k-points, bands at 4 k-points): 15 s on 16 vCPUs (AMD EPYC).", "Our DFT code, r²SCAN DFPT Γ-point phonons, permittivity and Born charges with their ground state (28 atoms, 48 k-points, further k-points of its own for the field's response): 3.0 min on 16 vCPUs (AMD EPYC).", "pydefect, finite-size charge corrections, 15 runs: 2 to 3 s each on 4 vCPUs (AMD EPYC), summing to 42 s.", "Its runs, timed or not, include those on the perfect crystal, and the semilocal search for the defect's structures."]}}